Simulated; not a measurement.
{"material": "amorphous Si₈₁Ca₁₉ oxynitride with 38% N", "nominal_atomic_percent": {"Ca": 7.54, "N": 22.93, "O": 37.41, "Si": 32.13}, "how_its_cells_were_made": "The learned potential PET-MAD-S 1.6 cooled 6 melts of about 98 atoms (starting temperature 3800 to 4300 K) at 84 to 95 K/ps, with its pressure corrected to DFT's, to 45% of their starting temperature, and then to 300 K in a few ps. VASP, in r²SCAN+rVV10 without spin, then relaxed each glass's atoms and volume at 0 K. Springs kept the hot anions from pairing. So fast a quench leaves more disorder than a real glass has, and the composition may really crystallise or unmix.", "cell": "Number 1 of 6. One cell's values scatter about the glass's.", "atoms_in_the_cell": {"Ca": 7, "N": 22, "O": 36, "Si": 31}, "structure": {"method": "A learned potential's quench, last relaxed in r²SCAN+rVV10 by our DFT code.", "cubic_cell_side_angstrom": 10.762, "positions_angstrom": {"Ca": [[1.11, 8.8, 0.73], [0.16, 5.63, 8.39], [3.27, 2.66, 0.42], [2.85, 6.4, 3.11], [9.45, 4.85, 5.16], [3.72, 0.75, 3.99], [10.44, 10.43, 6.15]], "N": [[6.04, 1.67, 7.74], [8.59, 2.75, 8.17], [1.51, 7.37, 9.66], [2.05, 4.38, 2.31], [4.9, 3.36, 5.8], [6.7, 0.4, 4.36], [9.4, 0.86, 4.63], [6.63, 8.65, 3.99], [9.09, 6.74, 3.76], [6.79, 5.77, 5.33], [7.32, 6.92, 7.99], [7.51, 3.0, 5.56], [0.46, 1.43, 7.55], [3.13, 9.98, 0.33], [3.51, 9.35, 8.26], [3.03, 2.88, 7.25], [8.21, 8.43, 5.8], [0.65, 6.69, 1.98], [5.84, 9.69, 6.78], [2.9, 1.29, 9.26], [2.93, 8.79, 2.77], [8.51, 2.55, 3.0]], "O": [[5.11, 8.27, 1.02], [10.7, 3.99, 6.75], [8.11, 7.8, 10.34], [3.6, 6.25, 0.28], [8.58, 5.2, 9.69], [1.57, 10.53, 4.63], [2.61, 2.94, 4.56], [0.38, 2.64, 3.47], [10.09, 4.29, 1.53], [7.71, 10.21, 1.91], [2.12, 7.4, 7.14], [9.33, 8.77, 8.28], [8.44, 2.84, 0.22], [2.85, 5.36, 8.57], [0.92, 7.95, 4.32], [10.53, 3.49, 9.29], [9.74, 6.52, 6.84], [7.48, 4.73, 1.71], [7.3, 10.22, 9.2], [1.29, 9.78, 9.05], [4.78, 6.44, 7.16], [2.84, 5.31, 5.82], [7.98, 0.06, 6.69], [1.34, 4.96, 10.67], [6.1, 6.17, 10.35], [6.52, 4.4, 7.66], [5.24, 5.92, 2.12], [3.91, 0.63, 6.38], [5.82, 3.8, 3.46], [2.66, 1.73, 2.33], [9.5, 9.88, 10.76], [3.45, 8.99, 5.42], [5.19, 3.51, 0.89], [5.09, 10.42, 2.34], [10.19, 0.67, 1.91], [10.07, 8.93, 2.38]], "Si": [[7.51, 6.47, 9.62], [7.18, 2.92, 7.28], [3.19, 6.17, 7.18], [4.15, 9.73, 6.71], [2.06, 8.41, 8.48], [5.9, 4.4, 1.96], [6.54, 10.05, 3.04], [7.92, 1.66, 4.45], [1.99, 1.8, 8.0], [8.52, 9.22, 9.64], [1.91, 2.93, 3.07], [2.15, 9.1, 4.25], [6.25, 4.08, 4.98], [8.92, 3.57, 9.64], [3.23, 3.72, 5.79], [5.08, 6.72, 0.71], [10.29, 2.8, 7.73], [4.56, 2.05, 6.96], [7.71, 7.38, 4.49], [10.47, 7.48, 3.15], [2.38, 6.03, 10.03], [8.69, 7.66, 7.2], [8.62, 3.6, 1.68], [2.85, 10.42, 9.54], [4.0, 9.38, 1.59], [0.75, 5.1, 1.49], [6.75, 0.04, 7.76], [6.34, 5.92, 7.01], [9.29, 10.12, 1.61], [7.07, 9.75, 5.51], [9.97, 1.59, 3.25]]}}, "density": {"method": "The volume that VASP's r²SCAN+rVV10 gave after the learned potential's quench.", "known_error": "It was 4% from the measured density (root mean square) in 45 oxide glasses and dense films.", "g_per_cm3": 2.71}, "thermal_conductivity": {"method": "Calculated by the harmonic theory of Allen and Feldman, in r²SCAN+rVV10 without spin, by our plane-wave PAW DFT code. That relaxed the cell's atoms again at its volume, to 0.003 eV/Å, and found its force constants by perturbation theory, at 500 eV and Γ. They were interpolated to 4×4×4 wavevectors, with the long-ranged forces of the Born charges. A mode's diffusivity sums its couplings to the others by the heat flux, and we gave that sum's delta function a Gaussian's standard deviation of 1.6 meV, which is four spacings of the lower half of the modes. The modes have Bose–Einstein statistics, and the structure is frozen at every temperature. Anharmonicity, the long free paths of sound waves, any electrons' heat and a film's interfaces are left out.", "known_error": "It usually reads low, and it failed its check on films. For about 55 bulk oxide glasses at room temperature, it gave a median 0.8 of the measured value, and 0.65 to 1.1 for eight in ten. About a quarter of those were measured as diffusivities, which we multiplied by our own heat capacities. For 19 oxide and nitride films the median was 0.8 too, but that range was 0.5 to 1.6, and it predicted the changes between one laboratory's films no better than assuming none. In–Zn and In–Ga–Zn oxides read 0.45 to 0.75, and no oxide of Hf or Zr could be checked. Other temperatures are nearly unchecked, and the cold values can be much lower still, as Si₃N₄'s was at 100 K.", "at_300_k_w_per_m_k": 0.929, "along_x_y_and_z_at_300_k_w_per_m_k": [0.909, 0.903, 0.975], "by_temperature_w_per_m_k": {"100 K": 0.414, "150 K": 0.608, "200 K": 0.748, "250 K": 0.852, "300 K": 0.929, "400 K": 1.03, "500 K": 1.1, "600 K": 1.14}}, "dielectric_response": {"method": "Perturbation theory in r²SCAN+rVV10 by our DFT code, on a shifted 2×2×2 mesh, with the ions' part from the harmonic modes at Γ. One soft mode can dominate that part in a cell.", "known_error": "These weren't themselves checked against measurements. In 356 oxide cells both constants were a median 2% above those of a method in VASP, whose static constant erred by about 25% against measured oxides. That one was 1.6 to 1.8 times too high for five of nine films with much La or Zr, and only 0.4 to 0.6 of the four highest measured constants, those of Nb₂O₅, SrTa₂O₆, LaLuO₃ and a bismuth borate.", "electronic_dielectric_constant": 2.98, "static_dielectric_constant": 8.05, "mean_born_charges_e": {"Ca": 2.35, "N": -2.18, "O": -1.83, "Si": 3.14}}, "run_times": ["r²SCAN+rVV10 relaxation, perturbation theory with a field and Allen–Feldman sums in our DFT code (96 atoms): 365 s on 16 vCPUs (AMD EPYC)."]}